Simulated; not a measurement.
{"formula": "Ba2Ag2Al", "space_group": "C2/c", "property": "relaxed structure and formation energy", "method": {"name": "r²SCAN", "program": "dft", "known_error": "On alloys and other crystals with few anions or none in our tests, it missed measured formation enthalpies by 0.05 eV per atom and volumes by 1.5% on average. Its competing phases and elements may have used any of our builds. Put on one zero, their energies agreed within 0.13 meV per atom in nine of ten, but about one magnetic run in fifty ended in another state."}, "notes": ["A learned potential took the relaxation's first steps, and DFT finished it. No distortion of lower symmetry was looked for, except any that an order of spins or orbitals brings, so the crystal may be unstable against one.", "The hull is built from a list of measured and predicted phases of these elements, in the same method. Most of those were relaxed by a learned potential and then loosely by DFT, which in a few left the potential's cell as it was.", "In our tests the cohesive energies of 22 transition metals missed by 0.4 eV per atom on average, and a compound carries its elements' errors in proportion.", "The states at the Fermi level are averaged over about 0.1 eV.", "The formation energy is relative to bcc Ba, fcc Ag and fcc Al.", "Our list of phases has no other structure of this formula, so none was compared."], "values": {"formation_energy_eV_per_atom": -0.25, "energy_above_hull_meV_per_atom": 37, "cohesive_energy_eV_per_atom": 2.93, "band_gap_eV": 0.0, "states_at_fermi_level_per_eV_per_atom": 0.59, "unenhanced_sommerfeld_coefficient_mJ_per_K2_per_mol_of_atoms": 1.4, "density_g_per_cm3": 5.65, "volume_Å3_per_atom": 30.39, "magnetic_order": "none", "dimensions_of_bonding": 3, "is_polar": false, "nearest_neighbours_Å": {"Ag–Al": 2.78, "Ba–Ag": 3.41}, "neighbours": {"Ba": "6 Ag at 3.41 to 3.57 Å, 4 Al at 3.69 to 3.95 Å and 5 Ba at 4.01 to 4.16 Å", "Ag": "2 Al at 2.78 and 2.79 Å, 2 Ag at 2.96 and 3.38 Å and 6 Ba at 3.41 to 3.57 Å", "Al": "4 Ag (2 at 2.78 and 2 at 2.79 Å) and 8 Ba at 3.69 to 3.95 Å [icosahedron]"}, "lowest_mixture_of_other_formulas": [{"formula": "BaAg2", "space_group": "P6/mmm", "share_of_atoms": 0.42, "formation_energy_eV_per_atom": -0.291, "structure_is_from": "the Materials Project"}, {"formula": "Ba7Al10", "space_group": "R-3m", "share_of_atoms": 0.34, "formation_energy_eV_per_atom": -0.299, "structure_is_from": "the Materials Project"}, {"formula": "BaAg", "space_group": "Pnma", "share_of_atoms": 0.24, "formation_energy_eV_per_atom": -0.267, "structure_is_from": "the Materials Project"}], "energy_above_that_mixture_meV_per_atom": 37}, "structure": {"cell": {"a": 10.926, "b": 6.451, "c": 8.834, "beta": 102.53}, "sites": [["Ba", "8f", 0.1537, 0.1235, 0.155], ["Ag", "8f", 0.1163, 0.3828, 0.4996], ["Al", "4e", 0, 0.6285, 0.25]], "relaxed_in": "r²SCAN", "before_relaxation": {"source": "a calculated one from the Alexandria database", "space_group": "C2/c", "cell": {"a": 11.028, "b": 6.5, "c": 8.887, "beta": 102.36}, "sites": [["Ba", "8f", 0.154, 0.1208, 0.1548], ["Ag", "8f", 0.117, 0.3808, 0.5001], ["Al", "4e", 0, 0.6243, 0.25]]}}, "notes_on_the_results": {"notes": ["The BaAg₂ in the mixture lies 7 meV per atom below a measured form, which is in space group Imma (COD 2009180).", "No lower state came from starting with parallel spins."]}, "run_times": {"relaxation_and_ground_state": ["The learned potential PET-MAD, first guess at the structure, which DFT may not use (10 atoms): 9 s on 4 vCPUs (AMD EPYC).", "r²SCAN single point, 2 runs (10 atoms): 12 s (120 k-points, light settings) and 16 s (30 k-points, spin-polarised) on 4 vCPUs (AMD EPYC).", "r²SCAN single point, 3 runs (10 atoms): from 10 s to 10 s (both of those: 120 k-points, spin-polarised, light settings) on 16 vCPUs (AMD EPYC), summing to 30 s.", "r²SCAN relaxation (10 atoms, 144 k-points, 5 steps): 15 s on 16 vCPUs (AMD EPYC).", "r²SCAN single point with band energies (10 atoms, 144 k-points, bands at 204 k-points): 14 s on 16 vCPUs (AMD EPYC).", "Together these used 18 vCPU-minutes."]}}